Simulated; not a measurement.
{"formula": "La2MgRh3Ge4", "space_group": "P-4m2", "property": "plasma frequency and Fermi velocity", "method": {"name": "r²SCAN", "program": "The DFT code and BoltzTraP2 26.3.1", "known_error": "In our tests on 28 metals, its plasma frequencies missed the measured ones by 13% in the median and were mostly too high, most of all in the magnets Fe and FeSn, at 1.7 and 2.6 times the measured."}, "notes": ["BoltzTraP2 interpolated the bands from 252 irreducible k-points. The sums over the Fermi surface are at 300 K, without spin–orbit coupling. The plasma frequency is Drude's, unscreened. All electrons are taken to have one mean free path λ, which isn't calculated. Correlations that make electrons heavier are left out."], "structure": {"cell": {"a": 4.314, "c": 10.446}, "sites": [["La", "2g", 0, 0.5, 0.2623], ["Mg", "1a", 0, 0, 0], ["Rh", "1b", 0.5, 0.5, 0], ["Rh", "2g", 0, 0.5, 0.6178], ["Ge", "1c", 0.5, 0.5, 0.5], ["Ge", "1d", 0, 0, 0.5], ["Ge", "2g", 0, 0.5, 0.8546]], "relaxed_in": "r²SCAN", "starting_structure": "a calculated one from the Alexandria database"}, "values": {"plasma_frequency_eV": 3.8, "rms_fermi_velocity_1e5_m_per_s": 4.26, "resistivity_times_mean_free_path_1e-16_ohm_m2": 15.6, "lowest_plasma_frequency_eV": 2.09, "highest_plasma_frequency_eV": 4.41, "resistivity_times_mean_free_path_along_best_axis_1e-16_ohm_m2": 12.0, "resistivity_times_mean_free_path_along_worst_axis_1e-16_ohm_m2": 37.6}, "ground_state": {"method": "r²SCAN", "program": "dft", "energy_above_hull_meV_per_atom": 56, "magnetic_order": "none"}, "notes_on_the_results": {"notes": ["The plasma frequency is 4.41 eV in the ab plane and 2.09 along c, with a root mean square of 3.80. On their own k-mesh, these sums have 0.59 states per eV and atom at the Fermi level.", "The resistivity times λ is 12.0 × 10⁻¹⁶ Ω m² in the ab plane and 37.6 along c, with a harmonic mean of 15.6."]}, "run_times": {"this_property": ["r²SCAN single point with band energies (10 atoms, 256 k-points, bands at 50 k-points): 27 s on 4 vCPUs (AMD EPYC).", "r²SCAN single point with band energies, 4 runs (10 atoms, 256 k-points): from 13 s (bands at 115 k-points) to 31 s (bands at 320 k-points) on 16 vCPUs (AMD EPYC), summing to 96 s.", "BoltzTraP2, band interpolation and Boltzmann transport, 3 runs (10 atoms, 8 bands): from 4 s (50 irreducible k-points) to 5 s (252 irreducible k-points) on 4 vCPUs (AMD EPYC), summing to 13 s.", "Together these used 28 vCPU-minutes."]}}